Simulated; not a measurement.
{"series": "Adatoms at a close-packed step of W(110)", "what_changes": "the adatom", "about": "These values are gathered from the members' own records, and the series may have further members that aren't given here. A pair of members is compared in the methods that have both. The methods disagree on it if two put it in opposite orders, each by more than any stated margin, and it's otherwise too close to tell if one is within that margin. Signs are counted likewise. A percentage is null where the mean size is within the margin. Agreement between methods doesn't show that they're right.", "quantities": [{"quantity": "barrier for hopping along the step's foot, in eV", "methods_and_checks": ["Plane-wave PAW in the DFT code. Sites and paths were searched on a learned potential that was corrected to each member's first method, and were converged in every semilocal one, while any hybrid's values are single points. The steps lie only four to six rows apart, and wider terraces weren't tried. That, the slab's thinness and its k-mesh can each move a small value by a large part of itself. A barrier for hopping is the highest saddle on the lowest route that was found from the adatom's lowest site to a copy of it, less that site's energy. Against 5 measured barriers along steps, r²SCAN+rVV10's median error is 35% (0.27 eV), and against 10 measured Ehrlich–Schwoebel barriers it is 0.15 eV (120% of their mean size), with 0.68 eV the worst. PBEsol's are 39% and 136%, and RPBE's 30% and 98%. Always guessing the median measured value would err by 18% and 0.05 eV (44%), so both miss our marks. It was noticed afterwards that one measured descent probably counts from a trap at the step's brink. Counted so, r²SCAN+rVV10's median error falls to 0.10 eV (85%), which still misses. Real steps have kinks, at which descent can be easier."], "members": [{"member": "Mg", "note": "Its own record lists a doubt.", "r²SCAN+rVV10": 0.276, "PBEsol": 0.268, "RPBE": 0.255}, {"member": "Al", "note": "Its own record lists a doubt.", "r²SCAN+rVV10": 0.557, "PBEsol": 0.514, "RPBE": 0.486}, {"member": "Ti", "note": "Its own record lists a doubt.", "r²SCAN+rVV10": 0.589, "PBEsol": 0.587, "RPBE": 0.558}, {"member": "Cr", "note": "Its own record lists a doubt.", "r²SCAN+rVV10": 0.369, "PBEsol": 0.519, "RPBE": 0.398}, {"member": "Mn", "note": "Its own record lists a doubt.", "r²SCAN+rVV10": 0.439, "PBEsol": 0.498, "RPBE": 0.426}, {"member": "Fe", "note": "Its own record lists a doubt.", "r²SCAN+rVV10": 0.587, "PBEsol": 0.566, "RPBE": 0.51}, {"member": "Ni", "note": "Its own record lists a doubt.", "r²SCAN+rVV10": 0.576, "PBEsol": 0.541, "RPBE": 0.468}, {"member": "Cu", "note": "Its own record lists a doubt.", "r²SCAN+rVV10": 0.406, "PBEsol": 0.384, "RPBE": 0.313}, {"member": "Zn", "note": "Its own record lists a doubt.", "r²SCAN+rVV10": 0.381, "PBEsol": 0.352, "RPBE": 0.283}, {"member": "Zr", "note": "Its own record lists a doubt.", "r²SCAN+rVV10": 0.586, "PBEsol": 0.592, "RPBE": 0.564}, {"member": "Nb", "note": "Its own record lists a doubt.", "r²SCAN+rVV10": 0.726, "PBEsol": 0.71, "RPBE": 0.681}, {"member": "Mo", "note": "Its own record lists a doubt.", "r²SCAN+rVV10": 0.8, "PBEsol": 0.775, "RPBE": 0.737}, {"member": "Ru", "note": "Its own record lists a doubt.", "r²SCAN+rVV10": 0.693, "PBEsol": 0.706, "RPBE": 0.65}, {"member": "Rh", "note": "Its own record lists a doubt.", "r²SCAN+rVV10": 0.574, "PBEsol": 0.548, "RPBE": 0.483}, {"member": "Pd", "note": "Its own record lists a doubt.", "r²SCAN+rVV10": 0.356, "PBEsol": 0.351, "RPBE": 0.281}, {"member": "Ag", "note": "Its own record lists a doubt.", "r²SCAN+rVV10": 0.235, "PBEsol": 0.238, "RPBE": 0.182}, {"member": "In", "note": "Its own record lists a doubt.", "r²SCAN+rVV10": 0.288, "PBEsol": 0.277, "RPBE": 0.205}, {"member": "Sn", "note": "Its own record lists a doubt.", "r²SCAN+rVV10": 0.419, "PBEsol": 0.389, "RPBE": 0.337}, {"member": "Sb", "note": "Its own record lists a doubt.", "r²SCAN+rVV10": 0.557, "PBEsol": 0.509, "RPBE": 0.469}, {"member": "Hf", "note": "Its own record lists a doubt.", "r²SCAN+rVV10": 0.646, "PBEsol": 0.642, "RPBE": 0.612}, {"member": "Ta", "note": "Its own record lists a doubt.", "r²SCAN+rVV10": 0.801, "PBEsol": 0.782, "RPBE": 0.752}, {"member": "W", "note": "Its own record lists a doubt.", "r²SCAN+rVV10": 0.922, "PBEsol": 0.885, "RPBE": 0.849}, {"member": "Ir", "note": "Its own record lists a doubt.", "r²SCAN+rVV10": 0.751, "PBEsol": 0.713, "RPBE": 0.639}, {"member": "Pt", "note": "Its own record lists a doubt.", "r²SCAN+rVV10": 0.5, "PBEsol": 0.48, "RPBE": 0.395}, {"member": "Au", "note": "Its own record lists a doubt.", "r²SCAN+rVV10": 0.285, "PBEsol": 0.279, "RPBE": 0.2}, {"member": "Bi", "note": "Its own record lists a doubt.", "r²SCAN+rVV10": 0.461, "PBEsol": 0.428, "RPBE": 0.39}], "agreement": {"margin": 0.02, "all methods": {"on_each_member's_sign": {"agree": 26, "disagree": 0}, "on_each_pair's_order": {"agree": 285, "disagree": 8, "too_close_to_tell": 32}}, "PBEsol against r²SCAN+rVV10": {"on_each_member's_sign": {"agree": 26, "disagree": 0}, "on_each_pair's_order": {"agree": 287, "disagree": 6, "too_close_to_tell": 32}, "mean_difference": -0.0095, "mean_absolute_difference_as_percent_of_the_mean_size": 5.1, "mean_absolute_difference_in_changes_between_members_as_percent_of_their_mean_size": 16.4}, "RPBE against r²SCAN+rVV10": {"on_each_member's_sign": {"agree": 26, "disagree": 0}, "on_each_pair's_order": {"agree": 291, "disagree": 5, "too_close_to_tell": 29}, "mean_difference": -0.0637, "mean_absolute_difference_as_percent_of_the_mean_size": 12.4, "mean_absolute_difference_in_changes_between_members_as_percent_of_their_mean_size": 18.1}}}, {"quantity": "Ehrlich–Schwoebel barrier, by a hop, in eV", "methods_and_checks": ["Plane-wave PAW in the DFT code. Sites and paths were searched on a learned potential that was corrected to each member's first method, and were converged in every semilocal one, while any hybrid's values are single points. The steps lie only four to six rows apart, and wider terraces weren't tried. That, the slab's thinness and its k-mesh can each move a small value by a large part of itself. An Ehrlich–Schwoebel barrier is the descent's saddle less that of the terrace's hop. Against 5 measured barriers along steps, r²SCAN+rVV10's median error is 35% (0.27 eV), and against 10 measured Ehrlich–Schwoebel barriers it is 0.15 eV (120% of their mean size), with 0.68 eV the worst. PBEsol's are 39% and 136%, and RPBE's 30% and 98%. Always guessing the median measured value would err by 18% and 0.05 eV (44%), so both miss our marks. It was noticed afterwards that one measured descent probably counts from a trap at the step's brink. Counted so, r²SCAN+rVV10's median error falls to 0.10 eV (85%), which still misses. Real steps have kinks, at which descent can be easier."], "members": [{"member": "Mg", "note": "Its own record lists a doubt.", "r²SCAN+rVV10": 0.437, "PBEsol": 0.43, "RPBE": 0.348}, {"member": "Al", "note": "Its own record lists a doubt.", "r²SCAN+rVV10": 0.524, "PBEsol": 0.517, "RPBE": 0.438}, {"member": "Ti", "note": "Its own record lists a doubt.", "r²SCAN+rVV10": 1.366, "PBEsol": 1.462, "RPBE": 1.315}, {"member": "Cr", "note": "Its own record lists a doubt.", "r²SCAN+rVV10": 0.599, "PBEsol": 0.734, "RPBE": 0.551}, {"member": "Mn", "note": "Its own record lists a doubt.", "r²SCAN+rVV10": 0.65, "PBEsol": 0.745, "RPBE": 0.599}, {"member": "Fe", "note": "Its own record lists a doubt.", "r²SCAN+rVV10": 0.824, "PBEsol": 0.81, "RPBE": 0.693}, {"member": "Ni", "note": "Its own record lists a doubt.", "r²SCAN+rVV10": 0.523, "PBEsol": 0.5, "RPBE": 0.389}, {"member": "Cu", "note": "Its own record lists a doubt.", "r²SCAN+rVV10": 0.302, "PBEsol": 0.303, "RPBE": 0.201}, {"member": "Zn", "note": "Its own record lists a doubt.", "r²SCAN+rVV10": 0.194, "PBEsol": 0.203, "RPBE": 0.094}, {"member": "Zr", "note": "Its own record lists a doubt.", "r²SCAN+rVV10": 1.715, "PBEsol": 1.695, "RPBE": 1.597}, {"member": "Nb", "note": "Its own record lists a doubt.", "r²SCAN+rVV10": 1.814, "PBEsol": 1.715, "RPBE": 1.619}, {"member": "Mo", "note": "Its own record lists a doubt.", "r²SCAN+rVV10": 1.646, "PBEsol": 1.57, "RPBE": 1.459}, {"member": "Ru", "note": "Its own record lists a doubt.", "r²SCAN+rVV10": 0.928, "PBEsol": 0.997, "RPBE": 0.822}, {"member": "Rh", "note": "Its own record lists a doubt.", "r²SCAN+rVV10": 0.69, "PBEsol": 0.663, "RPBE": 0.534}, {"member": "Pd", "note": "Its own record lists a doubt.", "r²SCAN+rVV10": 0.404, "PBEsol": 0.409, "RPBE": 0.289}, {"member": "Ag", "note": "Its own record lists a doubt.", "r²SCAN+rVV10": 0.248, "PBEsol": 0.25, "RPBE": 0.159}, {"member": "In", "note": "Its own record lists a doubt.", "r²SCAN+rVV10": 0.285, "PBEsol": 0.303, "RPBE": 0.217}, {"member": "Sn", "note": "Its own record lists a doubt.", "r²SCAN+rVV10": 0.499, "PBEsol": 0.511, "RPBE": 0.424}, {"member": "Sb", "note": "Its own record lists a doubt.", "r²SCAN+rVV10": 0.387, "PBEsol": 0.414, "RPBE": 0.311}, {"member": "Hf", "note": "Its own record lists a doubt.", "r²SCAN+rVV10": 1.709, "PBEsol": 1.605, "RPBE": 1.499}, {"member": "Ta", "note": "Its own record lists a doubt.", "r²SCAN+rVV10": 1.889, "PBEsol": 1.776, "RPBE": 1.674}, {"member": "W", "note": "Its own record lists a doubt.", "r²SCAN+rVV10": 1.813, "PBEsol": 1.74, "RPBE": 1.603}, {"member": "Ir", "note": "Its own record lists a doubt.", "r²SCAN+rVV10": 0.541, "PBEsol": 0.532, "RPBE": 0.375}, {"member": "Pt", "note": "Its own record lists a doubt.", "r²SCAN+rVV10": 0.097, "PBEsol": 0.144, "RPBE": 0.014}, {"member": "Au", "note": "Its own record lists a doubt.", "r²SCAN+rVV10": -0.061, "PBEsol": 0.01, "RPBE": -0.054}, {"member": "Bi", "note": "Its own record lists a doubt.", "r²SCAN+rVV10": 0.426, "PBEsol": 0.447, "RPBE": 0.342}], "agreement": {"margin": 0.02, "all methods": {"on_each_member's_sign": {"agree": 24, "disagree": 0, "too_close_to_tell": 2}, "on_each_pair's_order": {"agree": 308, "disagree": 4, "too_close_to_tell": 13}}, "PBEsol against r²SCAN+rVV10": {"on_each_member's_sign": {"agree": 25, "disagree": 0, "too_close_to_tell": 1}, "on_each_pair's_order": {"agree": 310, "disagree": 2, "too_close_to_tell": 13}, "mean_difference": 0.00138, "mean_absolute_difference_as_percent_of_the_mean_size": 5.7, "mean_absolute_difference_in_changes_between_members_as_percent_of_their_mean_size": 10.4}, "RPBE against r²SCAN+rVV10": {"on_each_member's_sign": {"agree": 25, "disagree": 0, "too_close_to_tell": 1}, "on_each_pair's_order": {"agree": 311, "disagree": 3, "too_close_to_tell": 11}, "mean_difference": -0.113, "mean_absolute_difference_as_percent_of_the_mean_size": 14.3, "mean_absolute_difference_in_changes_between_members_as_percent_of_their_mean_size": 9.7}}}, {"quantity": "energy at the step's foot, from the terrace, in eV", "methods_and_checks": ["Plane-wave PAW in the DFT code. Sites and paths were searched on a learned potential that was corrected to each member's first method, and were converged in every semilocal one, while any hybrid's values are single points. The steps lie only four to six rows apart, and wider terraces weren't tried. That, the slab's thinness and its k-mesh can each move a small value by a large part of itself. It is negative where the step's foot binds the adatom more strongly than the terrace does. It wasn't checked against measurements."], "members": [{"member": "Mg", "note": "Its own record lists a doubt.", "r²SCAN+rVV10": -0.591, "PBEsol": -0.593, "RPBE": -0.519}, {"member": "Al", "note": "Its own record lists a doubt.", "r²SCAN+rVV10": -0.767, "PBEsol": -0.775, "RPBE": -0.664}, {"member": "Ti", "note": "Its own record lists a doubt.", "r²SCAN+rVV10": -0.618, "PBEsol": -0.755, "RPBE": -0.587}, {"member": "Cr", "note": "Its own record lists a doubt.", "r²SCAN+rVV10": -0.489, "PBEsol": -0.461, "RPBE": -0.384}, {"member": "Mn", "note": "Its own record lists a doubt.", "r²SCAN+rVV10": -0.563, "PBEsol": -0.581, "RPBE": -0.447}, {"member": "Fe", "note": "Its own record lists a doubt.", "r²SCAN+rVV10": -0.499, "PBEsol": -0.408, "RPBE": -0.324}, {"member": "Ni", "note": "Its own record lists a doubt.", "r²SCAN+rVV10": -0.434, "PBEsol": -0.434, "RPBE": -0.295}, {"member": "Cu", "note": "Its own record lists a doubt.", "r²SCAN+rVV10": -0.507, "PBEsol": -0.504, "RPBE": -0.355}, {"member": "Zn", "note": "Its own record lists a doubt.", "r²SCAN+rVV10": -0.589, "PBEsol": -0.575, "RPBE": -0.439}, {"member": "Zr", "note": "Its own record lists a doubt.", "r²SCAN+rVV10": -0.854, "PBEsol": -0.921, "RPBE": -0.761}, {"member": "Nb", "note": "Its own record lists a doubt.", "r²SCAN+rVV10": -0.749, "PBEsol": -0.773, "RPBE": -0.601}, {"member": "Mo", "note": "Its own record lists a doubt.", "r²SCAN+rVV10": -0.481, "PBEsol": -0.524, "RPBE": -0.342}, {"member": "Ru", "note": "Its own record lists a doubt.", "r²SCAN+rVV10": -0.109, "PBEsol": -0.173, "RPBE": 0.004}, {"member": "Rh", "note": "Its own record lists a doubt.", "r²SCAN+rVV10": -0.134, "PBEsol": -0.188, "RPBE": -0.02}, {"member": "Pd", "note": "Its own record lists a doubt.", "r²SCAN+rVV10": -0.262, "PBEsol": -0.297, "RPBE": -0.134}, {"member": "Ag", "note": "Its own record lists a doubt.", "r²SCAN+rVV10": -0.381, "PBEsol": -0.398, "RPBE": -0.228}, {"member": "In", "note": "Its own record lists a doubt.", "r²SCAN+rVV10": -0.74, "PBEsol": -0.714, "RPBE": -0.545}, {"member": "Sn", "note": "Its own record lists a doubt.", "r²SCAN+rVV10": -0.684, "PBEsol": -0.675, "RPBE": -0.512}, {"member": "Sb", "note": "Its own record lists a doubt.", "r²SCAN+rVV10": -0.372, "PBEsol": -0.39, "RPBE": -0.233}, {"member": "Hf", "note": "Its own record lists a doubt.", "r²SCAN+rVV10": -0.946, "PBEsol": -0.953, "RPBE": -0.8}, {"member": "Ta", "note": "Its own record lists a doubt.", "r²SCAN+rVV10": -0.836, "PBEsol": -0.836, "RPBE": -0.664}, {"member": "W", "note": "Its own record lists a doubt.", "r²SCAN+rVV10": -0.594, "PBEsol": -0.618, "RPBE": -0.431}, {"member": "Ir", "note": "Its own record lists a doubt.", "r²SCAN+rVV10": -0.204, "PBEsol": -0.256, "RPBE": -0.059}, {"member": "Pt", "note": "Its own record lists a doubt.", "r²SCAN+rVV10": -0.288, "PBEsol": -0.331, "RPBE": -0.129}, {"member": "Au", "note": "Its own record lists a doubt.", "r²SCAN+rVV10": -0.356, "PBEsol": -0.385, "RPBE": -0.17}, {"member": "Bi", "note": "Its own record lists a doubt.", "r²SCAN+rVV10": -0.363, "PBEsol": -0.383, "RPBE": -0.233}], "agreement": {"margin": 0.02, "all methods": {"on_each_member's_sign": {"agree": 24, "disagree": 0, "too_close_to_tell": 2}, "on_each_pair's_order": {"agree": 293, "disagree": 6, "too_close_to_tell": 26}}, "PBEsol against r²SCAN+rVV10": {"on_each_member's_sign": {"agree": 26, "disagree": 0}, "on_each_pair's_order": {"agree": 297, "disagree": 3, "too_close_to_tell": 25}, "mean_difference": -0.0189, "mean_absolute_difference_as_percent_of_the_mean_size": 6.2, "mean_absolute_difference_in_changes_between_members_as_percent_of_their_mean_size": 16.8}, "RPBE against r²SCAN+rVV10": {"on_each_member's_sign": {"agree": 24, "disagree": 0, "too_close_to_tell": 2}, "on_each_pair's_order": {"agree": 300, "disagree": 2, "too_close_to_tell": 23}, "mean_difference": 0.136, "mean_absolute_difference_as_percent_of_the_mean_size": 26.4, "mean_absolute_difference_in_changes_between_members_as_percent_of_their_mean_size": 15.4}}}, {"quantity": "adsorption energy at the step's foot, in eV", "methods_and_checks": ["Plane-wave PAW in the DFT code. Sites and paths were searched on a learned potential that was corrected to each member's first method, and were converged in every semilocal one, while any hybrid's values are single points. The steps lie only four to six rows apart, and wider terraces weren't tried. That, the slab's thinness and its k-mesh can each move a small value by a large part of itself. An adsorption energy is from the clean slab and the free atom, and is negative where the atom binds. Against 26 measured adsorption energies of metal atoms, nearly all on metals, r²SCAN+rVV10's median error is 26% (0.53 eV; always guessing the measured median gives 15%), and it binds too strongly in 21. That misses our mark of 10%."], "members": [{"member": "Mg", "note": "Its own record lists a doubt.", "r²SCAN+rVV10": -2.991, "PBEsol": -2.872, "RPBE": -2.272}, {"member": "Al", "note": "Its own record lists a doubt.", "r²SCAN+rVV10": -5.074, "PBEsol": -5.069, "RPBE": -4.275}, {"member": "Ti", "note": "Its own record lists a doubt.", "r²SCAN+rVV10": -5.825, "PBEsol": -6.716, "RPBE": -5.6}, {"member": "Cr", "note": "Its own record lists a doubt.", "r²SCAN+rVV10": -3.773, "PBEsol": -4.261, "RPBE": -3.349}, {"member": "Mn", "note": "Its own record lists a doubt.", "r²SCAN+rVV10": -4.099, "PBEsol": -4.56, "RPBE": -3.545}, {"member": "Fe", "note": "Its own record lists a doubt.", "r²SCAN+rVV10": -5.043, "PBEsol": -5.632, "RPBE": -4.415}, {"member": "Ni", "note": "Its own record lists a doubt.", "r²SCAN+rVV10": -5.185, "PBEsol": -5.885, "RPBE": -4.637}, {"member": "Cu", "note": "Its own record lists a doubt.", "r²SCAN+rVV10": -4.429, "PBEsol": -4.393, "RPBE": -3.439}, {"member": "Zn", "note": "Its own record lists a doubt.", "r²SCAN+rVV10": -2.531, "PBEsol": -2.419, "RPBE": -1.567}, {"member": "Zr", "note": "Its own record lists a doubt.", "r²SCAN+rVV10": -7.207, "PBEsol": -7.966, "RPBE": -6.714}, {"member": "Nb", "note": "Its own record lists a doubt.", "r²SCAN+rVV10": -7.163, "PBEsol": -7.988, "RPBE": -6.695}, {"member": "Mo", "note": "Its own record lists a doubt.", "r²SCAN+rVV10": -5.792, "PBEsol": -6.854, "RPBE": -5.483}, {"member": "Ru", "note": "Its own record lists a doubt.", "r²SCAN+rVV10": -6.776, "PBEsol": -7.793, "RPBE": -6.198}, {"member": "Rh", "note": "Its own record lists a doubt.", "r²SCAN+rVV10": -6.506, "PBEsol": -7.335, "RPBE": -5.828}, {"member": "Pd", "note": "Its own record lists a doubt.", "r²SCAN+rVV10": -5.323, "PBEsol": -5.357, "RPBE": -4.133}, {"member": "Ag", "note": "Its own record lists a doubt.", "r²SCAN+rVV10": -3.54, "PBEsol": -3.519, "RPBE": -2.548}, {"member": "In", "note": "Its own record lists a doubt.", "r²SCAN+rVV10": -4.06, "PBEsol": -4.039, "RPBE": -3.09}, {"member": "Sn", "note": "Its own record lists a doubt.", "r²SCAN+rVV10": -5.416, "PBEsol": -5.465, "RPBE": -4.451}, {"member": "Sb", "note": "Its own record lists a doubt.", "r²SCAN+rVV10": -5.374, "PBEsol": -5.533, "RPBE": -4.476}, {"member": "Hf", "note": "Its own record lists a doubt.", "r²SCAN+rVV10": -7.593, "PBEsol": -7.967, "RPBE": -6.675}, {"member": "Ta", "note": "Its own record lists a doubt.", "r²SCAN+rVV10": -8.31, "PBEsol": -8.91, "RPBE": -7.455}, {"member": "W", "note": "Its own record lists a doubt.", "r²SCAN+rVV10": -7.551, "PBEsol": -8.361, "RPBE": -6.944}, {"member": "Ir", "note": "Its own record lists a doubt.", "r²SCAN+rVV10": -8.007, "PBEsol": -8.743, "RPBE": -7.105}, {"member": "Pt", "note": "Its own record lists a doubt.", "r²SCAN+rVV10": -7.18, "PBEsol": -7.443, "RPBE": -6.031}, {"member": "Au", "note": "Its own record lists a doubt.", "r²SCAN+rVV10": -4.55, "PBEsol": -4.512, "RPBE": -3.354}, {"member": "Bi", "note": "Its own record lists a doubt.", "r²SCAN+rVV10": -4.872, "PBEsol": -5.124, "RPBE": -4.083}], "agreement": {"margin": 0.02, "all methods": {"on_each_member's_sign": {"agree": 26, "disagree": 0}, "on_each_pair's_order": {"agree": 303, "disagree": 20, "too_close_to_tell": 2}}, "PBEsol against r²SCAN+rVV10": {"on_each_member's_sign": {"agree": 26, "disagree": 0}, "on_each_pair's_order": {"agree": 306, "disagree": 17, "too_close_to_tell": 2}, "mean_difference": -0.406, "mean_absolute_difference_as_percent_of_the_mean_size": 7.8, "mean_absolute_difference_in_changes_between_members_as_percent_of_their_mean_size": 24.5}, "RPBE against r²SCAN+rVV10": {"on_each_member's_sign": {"agree": 26, "disagree": 0}, "on_each_pair's_order": {"agree": 307, "disagree": 14, "too_close_to_tell": 4}, "mean_difference": 0.762, "mean_absolute_difference_as_percent_of_the_mean_size": 13.7, "mean_absolute_difference_in_changes_between_members_as_percent_of_their_mean_size": 16.7}}}, {"quantity": "Ehrlich–Schwoebel barrier, by exchange, in eV", "methods_and_checks": ["Plane-wave PAW in the DFT code. Sites and paths were searched on a learned potential that was corrected to each member's first method, and were converged in every semilocal one, while any hybrid's values are single points. The steps lie only four to six rows apart, and wider terraces weren't tried. That, the slab's thinness and its k-mesh can each move a small value by a large part of itself. An Ehrlich–Schwoebel barrier is the descent's saddle less that of the terrace's hop. Against 5 measured barriers along steps, r²SCAN+rVV10's median error is 35% (0.27 eV), and against 10 measured Ehrlich–Schwoebel barriers it is 0.15 eV (120% of their mean size), with 0.68 eV the worst. PBEsol's are 39% and 136%, and RPBE's 30% and 98%. Always guessing the median measured value would err by 18% and 0.05 eV (44%), so both miss our marks. It was noticed afterwards that one measured descent probably counts from a trap at the step's brink. Counted so, r²SCAN+rVV10's median error falls to 0.10 eV (85%), which still misses. Real steps have kinks, at which descent can be easier."], "members": [{"member": "Ti", "note": "Its own record lists a doubt.", "r²SCAN+rVV10": 1.713, "PBEsol": 1.424, "RPBE": 1.462}, {"member": "Fe", "note": "Its own record lists a doubt.", "r²SCAN+rVV10": 1.384, "PBEsol": 1.003, "RPBE": 1.171}, {"member": "Zr", "note": "Its own record lists a doubt.", "r²SCAN+rVV10": 1.779, "PBEsol": 1.577, "RPBE": 1.584}, {"member": "Nb", "note": "Its own record lists a doubt.", "r²SCAN+rVV10": 1.305, "PBEsol": 1.094, "RPBE": 1.162}, {"member": "Mo", "note": "Its own record lists a doubt.", "r²SCAN+rVV10": 1.033, "PBEsol": 0.843, "RPBE": 0.932}, {"member": "Ru", "note": "Its own record lists a doubt.", "r²SCAN+rVV10": 1.018, "PBEsol": 0.892, "RPBE": 0.965}, {"member": "Rh", "note": "Its own record lists a doubt.", "r²SCAN+rVV10": 1.123, "PBEsol": 0.99, "RPBE": 1.06}, {"member": "Sb", "note": "Its own record lists a doubt.", "r²SCAN+rVV10": 1.269, "PBEsol": 1.238, "RPBE": 1.211}, {"member": "Hf", "note": "Its own record lists a doubt.", "r²SCAN+rVV10": 1.617, "PBEsol": 1.47, "RPBE": 1.47}, {"member": "Ta", "note": "Its own record lists a doubt.", "r²SCAN+rVV10": 1.153, "PBEsol": 0.99, "RPBE": 1.043}, {"member": "W", "note": "Its own record lists a doubt.", "r²SCAN+rVV10": 0.842, "PBEsol": 0.688, "RPBE": 0.763}, {"member": "Ir", "note": "Its own record lists a doubt.", "r²SCAN+rVV10": 0.756, "PBEsol": 0.641, "RPBE": 0.721}], "agreement": {"margin": 0.02, "all methods": {"on_each_member's_sign": {"agree": 12, "disagree": 0}, "on_each_pair's_order": {"agree": 58, "disagree": 4, "too_close_to_tell": 4}}, "PBEsol against r²SCAN+rVV10": {"on_each_member's_sign": {"agree": 12, "disagree": 0}, "on_each_pair's_order": {"agree": 58, "disagree": 4, "too_close_to_tell": 4}, "mean_difference": -0.178, "mean_absolute_difference_as_percent_of_the_mean_size": 14.3, "mean_absolute_difference_in_changes_between_members_as_percent_of_their_mean_size": 25.3}, "RPBE against r²SCAN+rVV10": {"on_each_member's_sign": {"agree": 12, "disagree": 0}, "on_each_pair's_order": {"agree": 60, "disagree": 2, "too_close_to_tell": 4}, "mean_difference": -0.121, "mean_absolute_difference_as_percent_of_the_mean_size": 9.7, "mean_absolute_difference_in_changes_between_members_as_percent_of_their_mean_size": 21.0}}}]}